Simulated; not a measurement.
{"formula": "Ag3Ga3Sn", "space_group": "P6_3/mmc", "property": "Bader charges", "method": {"name": "r²SCAN, with Bader's analysis of the density", "program": "our DFT code", "known_error": "In our tests on over 100 crystals, our DFT code's and VASP's mean charges of an element differed by 0.01 e in the median, and by about 0.3 e at most, in perchlorates, where our DFT code's match a calculation with all the electrons."}, "notes": ["A Bader charge is not an oxidation state: in a salt it's usually smaller, and in an alloy it also counts how the atoms share the space.", "Our own script averages the atoms' charges, and gives any maximum of the density on a bond between two like atoms of a non-metal or metalloid to those atoms.", "Electrons between the atoms, as in an electride, count as an atom's unless the density has a maximum there.", "The values leave out spin–orbit coupling.", "The remaining notes are on the crystal's structure and ground state.", "r²SCAN puts grey tin, the reference for Sn, about 0.1 eV per atom too far below white tin, the metal (against the real difference in Mehl et al., arXiv:2010.07168). So a metal's formation energy can be about 0.1 eV too high for each Sn atom, as our fit to measured intermetallics also finds, with a wide scatter. That changes its energy above the hull only where elemental Sn is a competing phase."], "structure": {"cell": {"a": 8.121, "c": 4.828}, "sites": [["Ag", "6h", 0.5469, 0.0938, 0.25], ["Ga", "6h", 0.8876, 0.7752, 0.25], ["Sn", "2c", "1/3", "2/3", 0.25]], "relaxed_in": "r²SCAN", "starting_structure": "a calculated one from the Alexandria database"}, "values": {"mean_charges_e": {"Ag": -0.21, "Ga": 0.08, "Sn": 0.38}, "mean_basin_volumes_Å3": {"Ag": 19.3, "Ga": 18.9, "Sn": 23.2}}, "ground_state": {"method": "r²SCAN", "program": "our DFT code", "energy_above_hull_meV_per_atom": 120, "magnetic_order": "none"}, "run_times": {"this_property": ["Our DFT code, r²SCAN single point with Bader charges (14 atoms, 396 k-points): 41 s on 4 vCPUs (Intel Xeon)."]}}